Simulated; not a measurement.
{"formula": "ScGeSbO6", "space_group": "P4_2nm", "property": "point defect", "of": {"defect": "Si on Sb's site"}, "method": {"name": "HSE06 supercell at one k-point, with the atoms held where r²SCAN left them after a search in PBEsol, and corrected for its size", "program": "VASP 6.6.1, with our DFT code for the band gap and the permittivities, and pydefect 0.10.1 for the correction", "known_error": "Only two deep acceptors' levels were checked, which were 0.06 and 0.13 eV deeper than measured; it binds localised holes less deeply than our study in r²SCAN, by up to 2 eV in the widest gaps."}, "notes": ["Charges from +1 to −1 were calculated, in a supercell of 90 atoms whose images lie 10.3 Å apart. There, at one mean-value k-point, away from Γ, VASP relaxed ten defect structures with PBEsol, and then, with r²SCAN, the best at each charge that the defect held. A relaxation stops, often at its first step in the second functional, once it is predicted to gain under 4 meV more in the first or 8 meV in the second, and that gain is counted. One that runs out of steps may have up to 50 meV left. The size correction (after Kumagai and Oba) uses a static permittivity of 12.4 to 14.9 by axis.", "VASP then ran HSE06 on three of the defect's structures and on the perfect cell, with the atoms held. Those are the states that were stable in r²SCAN or might become so, and the hybrid hasn't tested any other charge. The valence-band top is the perfect cell's highest level, moved by r²SCAN's step from its k-point to the true top, and the gap of 3.8 eV is HSE06's by our DFT code. These values leave out spin–orbit coupling, which hardly changes the ground state's gap.", "Only the nearest neighbours are listed, so longer bonds may be left out.", "The remaining notes are on the crystal's structure and ground state.", "The gap in r²SCAN is typically 20 to 30% too narrow, by our tests."], "caution": "Some of these results are doubtful; see the notes after them.", "structure": {"cell": {"a": 4.631, "c": 9.16}, "sites": [["Sc", "2a", 0, 0, 0], ["Ge", "2a", 0, 0, 0.332], ["Sb", "2a", 0, 0, 0.6668], ["O", "4c", 0.184, 0.184, 0.4934], ["O", "4c", 0.1955, 0.1955, 0.1784], ["O", "4c", 0.2069, 0.2069, 0.8257]], "relaxed_in": "r²SCAN", "starting_structure": "a calculated one from the Alexandria database"}, "values": {"host_band_gap_eV": 3.79, "stable_charges": [0, -1], "further_charges_may_be_stable": true, "transition_levels": [{"charges": "0/-1", "above_valence_band_eV": 0.87, "below_conduction_band_eV": 2.92}]}, "ground_state": {"method": "r²SCAN", "program": "our DFT code", "energy_above_hull_meV_per_atom": 48, "magnetic_order": "none"}, "notes_on_the_results": {"notes": ["As the Fermi level rises through the gap, the defect's charge goes from 0 to −1. (0/−1) lies 0.87 eV above the valence-band top and 2.92 eV below the conduction-band bottom. No positive state was found to be stable in the gap (but no starting structure put a second hole into the first one's distortion).", "Counting from the valence-band top, the study from r²SCAN's energies, in the same gap, has (0/−1) at 1.16 eV. That study's energy at a charge of 0 isn't plain r²SCAN's, whose self-interaction tends to spread a carrier. The trapped hole's energy is taken from its orbital, as calculated in the same structure without that carrier.", "At a charge of −1, it has 6 O at 1.82 to 1.88 Å, where Sb had 6 O at 1.99 Å. At a charge of 0, with one unpaired electron and 71% of the atoms' spin on one O, it has 6 O at 1.77 to 1.85 Å, where Sb had 6 O at 1.99 Å.", "With self-interaction taken out, the study in r²SCAN traps a hole 1.16 eV from the valence-band top, at a charge of 0. Methods can differ by half an eV or more on such a carrier, even on one structure.", "HSE06 often makes so wide a gap too narrow, by a few tenths of an eV or, in the widest, by over 2 eV, so levels may lie further from one edge or both than is given, and one just inside the true gap may be missed.", "The remaining notes are on the crystal's structure and ground state.", "The crystal lies 48 meV per atom above another structure of this formula, one from our own calculations in space group P321."]}, "run_times": {"this_property": ["Our DFT code, r²SCAN single point (18 atoms, 75 k-points): 6 s on 4 vCPUs (AMD EPYC).", "Our DFT code, HSE06 single point (18 atoms, 75 k-points): 30 s on 16 vCPUs (AMD EPYC).", "Our DFT code, r²SCAN single point with band energies (18 atoms, 128 k-points, bands at 4 k-points): 9 s on 4 vCPUs (AMD EPYC).", "Our DFT code, r²SCAN DFPT Γ-point phonons, permittivity and Born charges with their ground state (18 atoms, 64 k-points, further k-points of its own for the field's response): 41 s on 16 vCPUs (AMD EPYC).", "pydefect, finite-size charge corrections, 18 runs: 2 to 4 s each on 4 vCPUs, summing to 40 s.", "Its runs, timed or not, include those on the perfect crystal, and the semilocal search for the defect's structures."]}}